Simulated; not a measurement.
{"formula": "Cs4UO2(CO3)3", "space_group": "C2/c", "property": "Bader charges", "method": {"name": "r²SCAN, with Bader's analysis of the density", "program": "our DFT code", "known_error": "In our tests on over 100 crystals, our DFT code's and VASP's mean charges of an element differed by 0.01 e in the median, and by about 0.3 e at most, in perchlorates, where our DFT code's match a calculation with all the electrons."}, "notes": ["Sites are numbered by element in the order of the structure's list, and are given only where an element's atoms differ by 0.05 e or more.", "A Bader charge is not an oxidation state: in a salt it's usually smaller, and in an alloy it also counts how the atoms share the space.", "Our own script averages the atoms' charges, and gives any maximum of the density on a bond between two like atoms of a non-metal or metalloid to those atoms.", "The values leave out spin–orbit coupling.", "The remaining notes are on the crystal's structure and ground state.", "Where empty 5f levels set the gap, that in r²SCAN can be far narrower than a hybrid functional's, and we haven't tested it against measurement.", "With spin–orbit coupling a gap in r²SCAN is usually too narrow, so it needn't be nearer the real one than the gap without."], "values": {"mean_charges_e": {"Cs": 0.9, "U": 3.0, "C": 2.33, "O": -1.24}, "charges_of_unlike_sites_e": {"O1": -1.33, "O2": -1.27, "O3": -1.27, "O4": -1.27, "O5": -1.0, "O6": -1.33}, "mean_basin_volumes_Å3": {"Cs": 35.6, "U": 14.2, "C": 3.5, "O": 16.7}}, "structure": {"cell": {"a": 11.592, "b": 9.636, "c": 12.979, "beta": 93.67}, "sites": [["Cs", "8f", 0.1073, 0.1727, 0.0394], ["Cs", "8f", 0.1855, 0.3325, 0.3461], ["U", "4e", 0, 0.685, 0.25], ["C", "4e", 0, 0.9847, 0.25], ["C", "8f", 0.1151, 0.4609, 0.5933], ["O", "4e", 0, 0.115, 0.25], ["O", "8f", 0.038, 0.0888, 0.6747], ["O", "8f", 0.0579, 0.4742, 0.1622], ["O", "8f", 0.0923, 0.3282, 0.5865], ["O", "8f", 0.1435, 0.3152, 0.8158], ["O", "8f", 0.1877, 0.4808, 0.0407]], "relaxed_in": "r²SCAN", "starting_structure": "a calculated one from the Materials Project"}, "ground_state": {"method": "r²SCAN", "program": "our DFT code", "energy_above_hull_meV_per_atom": 0, "magnetic_order": "none"}, "notes_on_the_results": {"notes": ["The basins leave out 3% of the cell, where the density is under 0.001 electrons per bohr³."]}, "run_times": {"this_property": ["Our DFT code, r²SCAN single point with Bader charges (38 atoms, 75 k-points): 42 s on 16 vCPUs (AMD EPYC)."]}}